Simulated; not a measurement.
{"formula": "CoAuS2", "space_group": "R-3m", "property": "band gap under pressure", "method": {"name": "r²SCAN, from cells of slightly less and more volume with the shape and atoms relaxed, at 0 K", "program": "dft", "known_error": "In our tests of r²SCAN on nine mostly stiff crystals without moments, the gap's dE/d ln V was on average 1.0 eV from the measured one and its dE/dP 7 meV per GPa, though a soft crystal's error per GPa can be many times that."}, "notes": ["The slopes leave out spin–orbit coupling, which can change them.", "The remaining notes are on the crystal's structure and ground state.", "With spin–orbit coupling a gap in r²SCAN is usually too narrow, so it needn't be nearer the real one than the gap without."], "caution": "Some of these results are doubtful; see the notes after them.", "values": {"gap_slope_with_pressure_meV_per_GPa": -10.7, "gap_slope_with_log_volume_eV": 1.17, "least_direct_gap_slope_with_log_volume_eV": -0.37, "hydrostatic_bulk_modulus_GPa": 109}, "structure": {"cell": {"a": 3.358, "c": 20.705}, "sites": [["Co", "3a", 0, 0, 0], ["Au", "3b", 0, 0, 0.5], ["S", "6c", 0, 0, 0.3883]], "relaxed_in": "r²SCAN", "starting_structure": "a calculated one from the Open Quantum Materials Database"}, "ground_state": {"method": "r²SCAN", "program": "dft", "energy_above_hull_meV_per_atom": 0, "band_gap_eV": 0.57, "band_gap_with_spin_orbit_eV": 0.47, "magnetic_order": "none"}, "notes_on_the_results": {"notes": ["With 2% less and more volume (steps of 0.02 in ln V), and the shape and atoms relaxed, the pressure changes by +2.29 and −2.09 GPa, which is a bulk modulus of 109 GPa. Each 1% of volume changes a by 0.44% and c by 0.13%.", "The r²SCAN gap changes by −25 meV when squeezed and by +22 meV when stretched, so dE/d ln V is 1.17 eV and dE/dP is −10.7 meV per GPa.", "The least direct gap changes by +7 meV when squeezed and by −8 meV when stretched, so its dE/d ln V is −0.37 eV and its dE/dP is 3.4 meV per GPa.", "A slope of under 1 eV in the volume is within the method's error, so even its sign is unsure.", "The remaining notes are on the crystal's structure and ground state.", "At its size, the gap in r²SCAN is typically 20 to 40% too narrow, by our tests, and can be under half the real one."]}, "run_times": {"this_property": ["r²SCAN relaxation in a fixed cell, 5 runs (4 atoms, 722 k-points): from 7 s (1 step) to 12 s (3 steps) on 4 vCPUs (AMD EPYC), summing to 50 s.", "r²SCAN single point with band energies, 3 runs (4 atoms, 432 k-points, bands at 59 k-points): 7 to 9 s each on 4 vCPUs (AMD EPYC), summing to 24 s.", "Together these used 4.9 vCPU-minutes."]}}